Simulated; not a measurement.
{"material": "amorphous Hf₀.₉Si₀.₁O₂ on GaN", "family": "amorphous insulators on GaN and silicon carbide", "design": {"channel": "GaN", "host": "Hf", "guest": "Si", "share": 0.1, "nitrogen": 0}, "what": "one cell of amorphous Hf₀.₉Si₀.₁O₂", "formula": "Hf30O66Si3", "method": "Quenched from the melt with the learned potential PET-MAD, which also gave the vibrations, and relaxed with its cell in r²SCAN (our DFT code). The gap with vibrations is from one snapshot, so its difference from the gap at rest is noisy. A gap is at Γ. It passes over one filled level for every 20 anions, and up to as many empty ones that are spread over fewer than ten atoms. The optical permittivity is from r²SCAN in VASP.", "check_against_measurements": {"summary": "Barriers for holes were compared with 18 photoemission values from three groups, mostly of simple oxides on GaN. A change of insulator within one group's values was 0.63 eV off, against 1.03 eV for predicting no change, but among the metal oxides alone it was hardly better than predicting no change. Barriers for electrons failed the same check (1.6 eV off, no better than no change), and oxynitrides, the interface's own dipole and the other properties are unchecked.", "properties": {"barrier for holes": {"bar": "missed, with an error in a change of 0.63 eV, where 0.5 was allowed and predicting no change gives 1.03", "least_change_taken_as_resolved": "0.65 eV"}}, "failed": {"barrier for electrons": "an error in a change of 1.63 eV, against a bar of 0.50 and 1.60 for predicting no change"}}, "known_limit": "Against 12 measured cases on GaN and SiC, ten of this method's conduction edges were within about 0.8 eV, as often high as low. MgO's was about 3 eV too low, and that of an oxide of Al and Ti 1.5 eV too high. So a change in the barrier for electrons between insulators was no better than predicting none.", "caveats": ["By our own rule, a cell is partly crystallised if its cations' strongest Bragg peak is over half a perfect crystal's. Glassy ones have 0.15 to 0.4 of it, and some lie between.", "The hybrid's gaps of these glasses can miss those of real films by about 2 eV either way. Silica's is 9.9 eV against a measured 8.9 (Afanas'ev and Stesmans, 2000), and MgO's barriers on GaN are 2.3 eV for holes and 0.1 for electrons, against a measured 1.2 and 2.8 (Supardan and colleagues, 2019)."], "quench_ps": 13.8, "partly_crystallised": false, "density_g_cm3": 8.348, "optical_permittivity_zz": 3.948, "gap_ev": {"r2scan": 4.609, "hse06": 5.704, "dielectric_dependent_pbe0": 6.496, "dielectric_dependent_pbe0_with_vibrations": 6.187}, "cations": {"Hf": {"anions_around": 6.267, "median_bond_angstrom": 2.102}, "Si": {"anions_around": 4.0, "median_bond_angstrom": 1.627}}, "largest_force_left_ev_angstrom": 0.03, "structure_from_learned_potential": {"lattice_angstrom": [[10.911, 0.0, 0.0], [0.0, 10.911, 0.0], [0.0, 0.0, 10.911]], "sites_fractional": [["O", 0.0044, 0.3709, 0.5989], ["Hf", 0.0369, 0.9282, 0.9665], ["O", 0.7978, 0.6134, 0.0636], ["O", 0.0497, 0.4332, 0.3706], ["Hf", 0.7557, 0.6799, 0.531], ["Si", 0.9271, 0.6488, 0.1295], ["O", 0.0655, 0.0856, 0.8486], ["Hf", 0.2224, 0.6878, 0.8307], ["O", 0.892, 0.8128, 0.4932], ["O", 0.9061, 0.7052, 0.2634], ["Hf", 0.0664, 0.2602, 0.4651], ["O", 0.1131, 0.7185, 0.5116], ["O", 0.2091, 0.548, 0.9572], ["O", 0.1362, 0.0395, 0.0817], ["O", 0.9831, 0.3692, 0.8333], ["Hf", 0.757, 0.1716, 0.5655], ["Hf", 0.1961, 0.0759, 0.7157], ["Hf", 0.0172, 0.8154, 0.3561], ["O", 0.8404, 0.2047, 0.7296], ["Hf", 0.2882, 0.1614, 0.0134], ["O", 0.1174, 0.2795, 0.0214], ["O", 0.3335, 0.067, 0.8636], ["O", 0.3353, 0.3419, 0.9464], ["Hf", 0.0853, 0.3757, 0.1931], ["O", 0.1563, 0.1344, 0.5527], ["O", 0.1805, 0.9344, 0.3901], ["O", 0.4607, 0.2278, 0.7229], ["O", 0.681, 0.3741, 0.821], ["O", 0.6226, 0.8065, 0.4508], ["O", 0.7203, 0.3554, 0.5745], ["O", 0.9966, 0.2141, 0.2594], ["O", 0.4847, 0.2677, 0.309], ["Hf", 0.7333, 0.4629, 0.9743], ["O", 0.9668, 0.7578, 0.03], ["O", 0.6357, 0.6576, 0.8914], ["O", 0.7179, 0.8603, 0.9724], ["O", 0.0557, 0.6647, 0.7601], ["O", 0.4888, 0.4963, 0.3057], ["O", 0.9146, 0.1538, 0.4808], ["Si", 0.2731, 0.6735, 0.3019], ["Hf", 0.5431, 0.79, 0.0052], ["Hf", 0.9243, 0.2056, 0.8981], ["Hf", 0.4888, 0.0252, 0.7508], ["O", 0.5946, 0.7231, 0.1653], ["O", 0.6105, 0.0305, 0.5945], ["O", 0.1488, 0.7312, 0.2545], ["Hf", 0.5032, 0.1109, 0.2171], ["O", 0.0057, 0.522, 0.1275], ["Hf", 0.3531, 0.3685, 0.6601], ["Hf", 0.1033, 0.524, 0.5343], ["O", 0.3351, 0.7243, 0.6809], ["O", 0.2058, 0.24, 0.3212], ["O", 0.2099, 0.4994, 0.7068], ["O", 0.4625, 0.3861, 0.5124], ["O", 0.6062, 0.618, 0.6164], ["O", 0.8767, 0.0539, 0.0], ["O", 0.6869, 0.5689, 0.3904], ["Hf", 0.9797, 0.793, 0.6608], ["Hf", 0.5241, 0.2988, 0.8836], ["O", 0.7931, 0.7525, 0.701], ["O", 0.4788, 0.195, 0.0422], ["O", 0.2204, 0.2624, 0.7521], ["Hf", 0.6156, 0.3927, 0.4108], ["O", 0.529, 0.9596, 0.0752], ["O", 0.723, 0.2456, 0.3768], ["O", 0.9325, 0.8746, 0.8229], ["O", 0.2675, 0.4206, 0.18], ["Hf", 0.8503, 0.4207, 0.6992], ["Si", 0.6165, 0.9565, 0.4572], ["O", 0.5112, 0.0006, 0.3658], ["O", 0.3656, 0.6499, 0.187], ["O", 0.5489, 0.4451, 0.0198], ["O", 0.3239, 0.087, 0.1851], ["O", 0.5153, 0.8565, 0.8118], ["Hf", 0.506, 0.6554, 0.7554], ["O", 0.7498, 0.0118, 0.424], ["Hf", 0.8396, 0.1167, 0.2977], ["O", 0.8377, 0.5462, 0.8375], ["Hf", 0.5375, 0.6738, 0.3212], ["O", 0.8186, 0.307, 0.0174], ["O", 0.9028, 0.5704, 0.5769], ["O", 0.3674, 0.7563, 0.3927], ["O", 0.3517, 0.9841, 0.6286], ["O", 0.2532, 0.5554, 0.3922], ["Hf", 0.3737, 0.5142, 0.0496], ["Hf", 0.3377, 0.3816, 0.3569], ["Hf", 0.8195, 0.7274, 0.8857], ["Hf", 0.6906, 0.036, 0.0076], ["O", 0.1846, 0.8439, 0.906], ["Hf", 0.2664, 0.8451, 0.5395], ["O", 0.4496, 0.4768, 0.7759], ["O", 0.1262, 0.9083, 0.6524], ["O", 0.6178, 0.1175, 0.8609], ["O", 0.4025, 0.673, 0.9387], ["O", 0.9723, 0.9768, 0.2736], ["Hf", 0.1586, 0.3944, 0.8646], ["O", 0.6964, 0.1017, 0.1804], ["Hf", 0.1499, 0.0669, 0.2624], ["O", 0.2289, 0.3695, 0.515]]}, "structure_after_r2scan": {"lattice_angstrom": [[10.934, 0.191, 0.037], [0.191, 10.868, 0.011], [0.037, 0.011, 10.876]], "sites_fractional": [["O", 0.0063, 0.3679, 0.6023], ["Hf", 0.034, 0.9304, 0.9703], ["O", 0.8057, 0.6118, 0.0615], ["O", 0.0488, 0.4332, 0.3739], ["Hf", 0.7595, 0.683, 0.5297], ["Si", 0.93, 0.6514, 0.1305], ["O", 0.0583, 0.0907, 0.8525], ["Hf", 0.2189, 0.6857, 0.8281], ["O", 0.8907, 0.8185, 0.4947], ["O", 0.9062, 0.7097, 0.2646], ["Hf", 0.0668, 0.2571, 0.468], ["O", 0.1112, 0.7206, 0.5169], ["O", 0.2062, 0.5485, 0.9562], ["O", 0.1417, 0.0377, 0.078], ["O", 0.9781, 0.3575, 0.8357], ["Hf", 0.7587, 0.1689, 0.5559], ["Hf", 0.1947, 0.0747, 0.7238], ["Hf", 0.0153, 0.8203, 0.3561], ["O", 0.839, 0.196, 0.7182], ["Hf", 0.292, 0.1629, 0.0128], ["O", 0.1309, 0.2833, 0.0288], ["O", 0.3364, 0.0641, 0.8632], ["O", 0.3382, 0.3435, 0.9422], ["Hf", 0.0911, 0.3756, 0.1963], ["O", 0.159, 0.1347, 0.56], ["O", 0.1754, 0.9374, 0.3912], ["O", 0.4615, 0.225, 0.7251], ["O", 0.6888, 0.3659, 0.824], ["O", 0.6254, 0.8089, 0.4478], ["O", 0.7199, 0.3544, 0.5737], ["O", 0.0004, 0.2143, 0.2546], ["O", 0.4886, 0.2688, 0.3107], ["Hf", 0.7297, 0.4678, 0.9743], ["O", 0.9681, 0.76, 0.0312], ["O", 0.637, 0.6517, 0.892], ["O", 0.7155, 0.8524, 0.9727], ["O", 0.0447, 0.6717, 0.7704], ["O", 0.4868, 0.5002, 0.3151], ["O", 0.9179, 0.149, 0.4717], ["Si", 0.2736, 0.6732, 0.3017], ["Hf", 0.54, 0.7855, 0.0042], ["Hf", 0.9038, 0.2009, 0.8915], ["Hf", 0.4904, 0.0232, 0.7476], ["O", 0.5944, 0.7144, 0.1625], ["O", 0.6131, 0.0298, 0.5913], ["O", 0.1489, 0.7354, 0.2555], ["Hf", 0.5024, 0.1123, 0.2185], ["O", 0.0152, 0.5264, 0.1302], ["Hf", 0.3517, 0.3682, 0.6641], ["Hf", 0.1004, 0.5241, 0.5327], ["O", 0.3347, 0.7222, 0.6798], ["O", 0.2061, 0.2411, 0.3239], ["O", 0.2042, 0.5019, 0.7106], ["O", 0.4624, 0.3832, 0.5168], ["O", 0.615, 0.6177, 0.6189], ["O", 0.8709, 0.0539, 0.0066], ["O", 0.6885, 0.5702, 0.3909], ["Hf", 0.9783, 0.8028, 0.663], ["Hf", 0.5281, 0.297, 0.8832], ["O", 0.7947, 0.7562, 0.7006], ["O", 0.4819, 0.1928, 0.0403], ["O", 0.2194, 0.2617, 0.7572], ["Hf", 0.6164, 0.397, 0.4141], ["O", 0.5261, 0.955, 0.0781], ["O", 0.7302, 0.2544, 0.3688], ["O", 0.9269, 0.8836, 0.8256], ["O", 0.2726, 0.4204, 0.1829], ["Hf", 0.849, 0.4185, 0.6961], ["Si", 0.6186, 0.9593, 0.4532], ["O", 0.5076, 0.0022, 0.367], ["O", 0.3645, 0.6491, 0.1848], ["O", 0.5472, 0.4439, 0.0184], ["O", 0.3243, 0.0915, 0.185], ["O", 0.5159, 0.8533, 0.8104], ["Hf", 0.5072, 0.6538, 0.7551], ["O", 0.7478, 0.0173, 0.4137], ["Hf", 0.8415, 0.1213, 0.2855], ["O", 0.8363, 0.5432, 0.8326], ["Hf", 0.5387, 0.6746, 0.3215], ["O", 0.8186, 0.312, 0.0242], ["O", 0.9043, 0.5684, 0.5745], ["O", 0.3653, 0.7545, 0.3929], ["O", 0.3527, 0.9807, 0.6298], ["O", 0.2502, 0.556, 0.3928], ["Hf", 0.3699, 0.5132, 0.0467], ["Hf", 0.339, 0.3803, 0.3613], ["Hf", 0.8258, 0.7256, 0.8832], ["Hf", 0.6854, 0.0273, 0.0095], ["O", 0.181, 0.8467, 0.8995], ["Hf", 0.2643, 0.8467, 0.5405], ["O", 0.4522, 0.4763, 0.7732], ["O", 0.125, 0.9124, 0.6544], ["O", 0.6223, 0.1117, 0.8595], ["O", 0.3997, 0.673, 0.9364], ["O", 0.9731, 0.9773, 0.2632], ["Hf", 0.151, 0.3926, 0.8683], ["O", 0.6915, 0.0998, 0.1797], ["Hf", 0.1502, 0.0684, 0.2581], ["O", 0.2297, 0.3681, 0.5185]]}, "run_times": ["r²SCAN and HSE06 on the channel's crystal in our DFT code (4 atoms): 11 s on 16 vCPUs (Intel Xeon).", "melt, quench and vibrations of the glass with PET-MAD, 6 runs (99 atoms): 1,576 to 2,757 s each on 4 vCPUs (AMD EPYC).", "r²SCAN relaxation of the glass in our DFT code, 6 runs (99 atoms): 158 to 299 s each on 16 vCPUs (AMD EPYC, Intel Xeon).", "levels of the glass in our DFT code, once with HSE06 and twice with dielectric-dependent PBE0, 6 runs (99 atoms): 419 to 753 s each on 16 vCPUs (AMD EPYC, Intel Xeon).", "melt and quench of the insulator on the channel with PET-MAD, 10 runs (285 atoms): 712 to 1,735 s each on 16 vCPUs (AMD EPYC, Intel Xeon).", "r²SCAN relaxation of the stack in our DFT code, 10 runs (375 atoms): 466 to 1,391 s each on 16 vCPUs (AMD EPYC, Intel Xeon)."]}